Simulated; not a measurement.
{"formula": "MgIr4Zn8", "space_group": "I4/mmm", "property": "Mössbauer parameters", "of": {"nucleus": "193Ir"}, "method": {"name": "r²SCAN", "program": "dft", "known_error": "These runs use's own PAW data, which differ from the ground state's."}, "notes": ["Spin–orbit coupling is left out, which can move the gradients at and beside Ir. In our tests it moved some heavy elements' by next to nothing, and Bi's in Bi₂Se₃ by over half."], "values": {"sites": {"Ir": {"isomer_shift_mm_per_s": -0.38, "quadrupole_splitting_mm_per_s": -4.79, "Vzz_1e21_V_per_m2": -30.8, "asymmetry": 0.22, "Vzz_axis": "towards a neighbouring Ir"}}}, "structure": {"cell": {"a": 8.466, "c": 5.605}, "sites": [["Mg", "2a", 0, 0, 0], ["Ir", "8f", 0.25, 0.25, 0.25], ["Zn", "8i", 0.3126, 0, 0], ["Zn", "8j", 0.2653, 0.5, 0]], "relaxed_in": "r²SCAN", "starting_structure": "a guess, made by putting other elements into a known structure and scaling its cell"}, "ground_state": {"method": "r²SCAN", "program": "dft", "energy_above_hull_meV_per_atom": 50, "magnetic_order": "none"}, "notes_on_the_results": {"notes": ["The parameters are for atoms at rest. Velocities are for the γ ray of 73 keV. The splitting has the sign of eQVzz, for the ground level's tabulated quadrupole moment Q of +751 mb (Stone, IAEA, INDC(NDS)-0833, 2021).", "By Löwdin's projections in the DFT code, Ir's d orbitals hold 8.59 electrons, and dxy + dx²−y² − (dxz + dyz)/2 − dz² is +0.13, with z along the axis of Vzz. These counts move charge from anions to cations, so they compare only between sites with like neighbours, and to about 0.03 electron. A positive imbalance makes Vzz more positive, but uneven p orbitals, which aren't counted, often outweigh it.", "The isomer shift is against Ir metal, from the density at the nucleus by a straight line that is fitted to the measured shifts of 7 sites. So few sites make the known error itself unsure, and five of them are complex ions, which we calculated in salts of our own choice."]}, "run_times": {"this_property": ["r²SCAN single point with electric field gradients (13 atoms, 1,215 k-points): 40 s on 4 vCPUs (Intel Xeon).", "r²SCAN single point with electric field gradients on a coarser k-mesh as a check (13 atoms, 500 k-points): 31 s on 4 vCPUs (Intel Xeon).", "r²SCAN single point (13 atoms, 500 k-points): 42 s on 4 vCPUs (AMD EPYC).", "Together these used 7.5 vCPU-minutes."]}}